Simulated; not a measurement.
{"formula": "Sr2CaMg2", "space_group": "P2_1/m", "property": "plasma frequency and Fermi velocity", "method": {"name": "r²SCAN", "program": "The DFT code and BoltzTraP2 26.3.1", "known_error": "In our tests on 28 metals, its plasma frequencies missed the measured ones by 13% in the median and were mostly too high, most of all in the magnets Fe and FeSn, at 1.7 and 2.6 times the measured."}, "notes": ["BoltzTraP2 interpolated the bands from 7936 irreducible k-points. The sums over the Fermi surface are at 300 K, without spin–orbit coupling. The plasma frequency is Drude's, unscreened. All electrons are taken to have one mean free path λ, which isn't calculated. Correlations that make electrons heavier are left out.", "These are the figures of the magnetic order that is given, and can change much with that order."], "structure": {"cell": {"a": 7.507, "b": 5.788, "c": 9.629, "beta": 109.02}, "sites": [["Sr", "2e", 0.1083, 0.25, 0.3939], ["Sr", "2e", 0.1367, 0.25, 0.9257], ["Ca", "2e", 0.5637, 0.25, 0.7662], ["Mg", "2e", 0.6067, 0.25, 0.4366], ["Mg", "2e", 0.6214, 0.25, 0.1222]], "relaxed_in": "r²SCAN", "starting_structure": "a calculated one from the Alexandria database"}, "values": {"plasma_frequency_eV": 2.36, "rms_fermi_velocity_1e5_m_per_s": 3.42, "resistivity_times_mean_free_path_1e-16_ohm_m2": 34.0, "lowest_plasma_frequency_eV": 1.94, "highest_plasma_frequency_eV": 2.61, "resistivity_times_mean_free_path_along_best_axis_1e-16_ohm_m2": 27.1, "resistivity_times_mean_free_path_along_worst_axis_1e-16_ohm_m2": 48.1, "spin_polarisation_of_current_percent": 60}, "ground_state": {"method": "r²SCAN", "program": "dft", "energy_above_hull_meV_per_atom": null, "magnetic_order": "ferrimagnetic"}, "notes_on_the_results": {"notes": ["The plasma frequency is 2.61 eV along b, 2.49 at 11° from c and 1.94 at 11° from the normal to the bc plane, with a root mean square of 2.36.", "The resistivity times λ is 27.1 × 10⁻¹⁶ Ω m² along b, 32.8 at 9° from c and 48.1 at 9° from the normal to the bc plane, with a harmonic mean of 34.0.", "The mean plasma frequency is 1.05 eV for the spin of the positive moments and 2.12 eV for the spin of the negative moments, which add in squares. In these sums the two spins have 0.16 and 0.57 states per eV and atom, with root-mean-square velocities of 3.28 and 3.45 × 10⁵ m/s. With one relaxation time, the current's spin polarisation is 60%, in favour of the spin of the negative moments.", "The remaining notes are on the crystal's structure and ground state.", "The spin density's absolute value adds up to 1.18 μB per formula unit, and the moments within atomic spheres, without their signs, to 0.12. Before it's relaxed, this state lies 5.2 meV per atom below the one without spin, and 5.1 on a finer k-mesh. DFT often gives a metal weak moments that the real one lacks, so this one's may not be real.", "The energy above the hull has no value, since the competing phases weren't searched for spins that no one atom holds, which could lower them too."]}, "run_times": {"this_property": ["r²SCAN single point with band energies, 2 runs (10 atoms, 240 k-points, spin-polarised): 3.0 min (bands at 158 k-points) and 3.4 min (bands at 63 k-points) on 4 vCPUs (Intel Xeon).", "r²SCAN single point with band energies, 17 runs (10 atoms, 240 k-points, spin-polarised): from 66 s to 5.6 min (both of those: bands at 320 k-points) on 16 vCPUs (Intel Xeon), summing to 49 min.", "BoltzTraP2, band interpolation and Boltzmann transport, 5 runs (10 atoms): from 4 s (16 bands, 63 irreducible k-points) to 50 s (18 bands, 2,852 irreducible k-points) on 4 vCPUs, summing to 72 s.", "BoltzTraP2, band interpolation and Boltzmann transport (10 atoms, 18 bands, 7,936 irreducible k-points): 2.3 min on 32 vCPUs (AMD EPYC).", "Together these used 15 vCPU-hours."]}}